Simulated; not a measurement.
{"series": "Ions by the loss of Br from GeMeₙBr2, in the gas", "what_changes": "the number of Me ligands, n", "about": "These values are gathered from the members' own records, and the series may have further members that aren't given here. A pair of members is compared in the methods that have both. The methods disagree on it if two put it in opposite orders, each by more than any stated margin, and it's otherwise too close to tell if one is within that margin. Signs are counted likewise. A percentage is null where the mean size is within the margin. Agreement between methods doesn't show that they're right.", "quantities": [{"quantity": "the threshold at 0 K of dissociative attachment, with the electron on what is lost, in eV", "methods_and_checks": ["A threshold is the least energy that an electron has to bring for the parts at rest, with no barrier or resonance calculated, and a negative one means that the step gives out energy. Single points in PySCF, in a triple-zeta basis with diffuse functions (quadruple zeta for CCSD(T)), on ωB97X-D3(BJ) structures, with a shared spin–orbit shift and, unless the value is vertical, zero-point energy. A member may never have been made. Each ion has the lowest form that any start reached. Other isomers weren't searched for, and may lie lower. Thresholds of attachment aren't checked against measurements."], "members": [{"member": "e⁻ + GeBr2 → GeBr + Br⁻", "ωB97M-V": 0.11, "PBE0-D3(BJ)": 0.2, "r²SCAN-D4": 0.19, "B2GP-PLYP-D3(BJ)": 0.2, "CCSD(T)": 0.1}, {"member": "e⁻ + GeMeBr2 → GeMeBr + Br⁻", "ωB97M-V": -1.29, "PBE0-D3(BJ)": -1.06, "r²SCAN-D4": -1.02, "B2GP-PLYP-D3(BJ)": -1.15, "CCSD(T)": -1.27}, {"member": "e⁻ + GeMe2Br2 → GeMe2Br + Br⁻", "ωB97M-V": 0.33, "PBE0-D3(BJ)": 0.35, "r²SCAN-D4": 0.27, "B2GP-PLYP-D3(BJ)": 0.41, "CCSD(T)": 0.38}], "agreement": {"margin": 0.05, "all methods": {"on_each_member's_sign": {"agree": 3, "disagree": 0}, "on_each_pair's_order": {"agree": 3, "disagree": 0}}, "PBE0-D3(BJ) against ωB97M-V": {"on_each_member's_sign": {"agree": 3, "disagree": 0}, "on_each_pair's_order": {"agree": 3, "disagree": 0}, "mean_difference": 0.113, "mean_absolute_difference_as_percent_of_the_mean_size": 19.7, "mean_absolute_difference_in_changes_between_members_as_percent_of_their_mean_size": 13.0}, "r²SCAN-D4 against ωB97M-V": {"on_each_member's_sign": {"agree": 3, "disagree": 0}, "on_each_pair's_order": {"agree": 3, "disagree": 0}, "mean_difference": 0.0967, "mean_absolute_difference_as_percent_of_the_mean_size": 23.7, "mean_absolute_difference_in_changes_between_members_as_percent_of_their_mean_size": 20.4}, "B2GP-PLYP-D3(BJ) against ωB97M-V": {"on_each_member's_sign": {"agree": 3, "disagree": 0}, "on_each_pair's_order": {"agree": 3, "disagree": 0}, "mean_difference": 0.103, "mean_absolute_difference_as_percent_of_the_mean_size": 17.9, "mean_absolute_difference_in_changes_between_members_as_percent_of_their_mean_size": 3.7}, "CCSD(T) against ωB97M-V": {"on_each_member's_sign": {"agree": 3, "disagree": 0}, "on_each_pair's_order": {"agree": 3, "disagree": 0}, "mean_difference": 0.02, "mean_absolute_difference_as_percent_of_the_mean_size": 4.6, "mean_absolute_difference_in_changes_between_members_as_percent_of_their_mean_size": 3.7}}}, {"quantity": "the threshold at 0 K of dissociative ionisation, in eV", "methods_and_checks": ["A threshold is the least energy that an electron has to bring for the parts at rest, with no barrier or resonance calculated, and a negative one means that the step gives out energy. Single points in PySCF, in a triple-zeta basis with diffuse functions (quadruple zeta for CCSD(T)), on ωB97X-D3(BJ) structures, with a shared spin–orbit shift and, unless the value is vertical, zero-point energy. A member may never have been made. Each ion has the lowest form that any start reached. Other isomers weren't searched for, and may lie lower. The check that follows covers only the members that are marked as within it. On 16 measured thresholds of dissociative ionisation (of halomethanes, three hydrides and three carbonyls), ωB97M-V is off by a mean of 0.25 eV (2.1%), which passes the limit of 3% that was set beforehand, as do its trends."], "members": [{"member": "e⁻ + GeBr2 → GeBr⁺ + Br + 2 e⁻", "ωB97M-V": 10.59, "PBE0-D3(BJ)": 10.8, "r²SCAN-D4": 10.91, "B2GP-PLYP-D3(BJ)": 10.69, "CCSD(T)": 10.67}, {"member": "e⁻ + GeMeBr2 → GeMeBr⁺ + Br + 2 e⁻", "ωB97M-V": 10.6, "PBE0-D3(BJ)": 10.74, "r²SCAN-D4": 10.81, "B2GP-PLYP-D3(BJ)": 10.69, "CCSD(T)": 10.71}, {"member": "e⁻ + GeMe2Br2 → GeMe2Br⁺ + Br + 2 e⁻", "ωB97M-V": 10.4, "PBE0-D3(BJ)": 10.47, "r²SCAN-D4": 10.54, "B2GP-PLYP-D3(BJ)": 10.47, "CCSD(T)": 10.52}], "agreement": {"margin": 0.05, "all methods": {"on_each_member's_sign": {"agree": 3, "disagree": 0}, "on_each_pair's_order": {"agree": 2, "disagree": 0, "too_close_to_tell": 1}}, "PBE0-D3(BJ) against ωB97M-V": {"on_each_member's_sign": {"agree": 3, "disagree": 0}, "on_each_pair's_order": {"agree": 2, "disagree": 0, "too_close_to_tell": 1}, "mean_difference": 0.14, "mean_absolute_difference_as_percent_of_the_mean_size": 1.3, "mean_absolute_difference_in_changes_between_members_as_percent_of_their_mean_size": 70.0}, "r²SCAN-D4 against ωB97M-V": {"on_each_member's_sign": {"agree": 3, "disagree": 0}, "on_each_pair's_order": {"agree": 2, "disagree": 0, "too_close_to_tell": 1}, "mean_difference": 0.223, "mean_absolute_difference_as_percent_of_the_mean_size": 2.1, "mean_absolute_difference_in_changes_between_members_as_percent_of_their_mean_size": 90.0}, "B2GP-PLYP-D3(BJ) against ωB97M-V": {"on_each_member's_sign": {"agree": 3, "disagree": 0}, "on_each_pair's_order": {"agree": 2, "disagree": 0, "too_close_to_tell": 1}, "mean_difference": 0.0867, "mean_absolute_difference_as_percent_of_the_mean_size": 0.8, "mean_absolute_difference_in_changes_between_members_as_percent_of_their_mean_size": 15.0}, "CCSD(T) against ωB97M-V": {"on_each_member's_sign": {"agree": 3, "disagree": 0}, "on_each_pair's_order": {"agree": 2, "disagree": 0, "too_close_to_tell": 1}, "mean_difference": 0.103, "mean_absolute_difference_as_percent_of_the_mean_size": 1.0, "mean_absolute_difference_in_changes_between_members_as_percent_of_their_mean_size": 20.0}}}, {"quantity": "the threshold at 0 K of dissociative attachment, with the electron on what remains, in eV", "methods_and_checks": ["A threshold is the least energy that an electron has to bring for the parts at rest, with no barrier or resonance calculated, and a negative one means that the step gives out energy. Single points in PySCF, in a triple-zeta basis with diffuse functions (quadruple zeta for CCSD(T)), on ωB97X-D3(BJ) structures, with a shared spin–orbit shift and, unless the value is vertical, zero-point energy. A member may never have been made. Each ion has the lowest form that any start reached. Other isomers weren't searched for, and may lie lower. Thresholds of attachment aren't checked against measurements."], "members": [{"member": "e⁻ + GeBr2 → GeBr⁻ + Br", "ωB97M-V": 2.02, "PBE0-D3(BJ)": 2.06, "r²SCAN-D4": 2.04, "B2GP-PLYP-D3(BJ)": 2.11, "CCSD(T)": 1.97}, {"member": "e⁻ + GeMeBr2 → GeMeBr⁻ + Br", "ωB97M-V": 0.85, "PBE0-D3(BJ)": 1.04, "r²SCAN-D4": 1.08, "B2GP-PLYP-D3(BJ)": 0.99, "CCSD(T)": 0.85}, {"member": "e⁻ + GeMe2Br2 → GeMe2Br⁻ + Br", "ωB97M-V": 1.42, "PBE0-D3(BJ)": 1.62, "r²SCAN-D4": 1.6, "B2GP-PLYP-D3(BJ)": 1.58, "CCSD(T)": 1.47}], "agreement": {"margin": 0.05, "all methods": {"on_each_member's_sign": {"agree": 3, "disagree": 0}, "on_each_pair's_order": {"agree": 3, "disagree": 0}}, "PBE0-D3(BJ) against ωB97M-V": {"on_each_member's_sign": {"agree": 3, "disagree": 0}, "on_each_pair's_order": {"agree": 3, "disagree": 0}, "mean_difference": 0.143, "mean_absolute_difference_as_percent_of_the_mean_size": 10.0, "mean_absolute_difference_in_changes_between_members_as_percent_of_their_mean_size": 13.7}, "r²SCAN-D4 against ωB97M-V": {"on_each_member's_sign": {"agree": 3, "disagree": 0}, "on_each_pair's_order": {"agree": 3, "disagree": 0}, "mean_difference": 0.143, "mean_absolute_difference_as_percent_of_the_mean_size": 10.0, "mean_absolute_difference_in_changes_between_members_as_percent_of_their_mean_size": 17.9}, "B2GP-PLYP-D3(BJ) against ωB97M-V": {"on_each_member's_sign": {"agree": 3, "disagree": 0}, "on_each_pair's_order": {"agree": 3, "disagree": 0}, "mean_difference": 0.13, "mean_absolute_difference_as_percent_of_the_mean_size": 9.1, "mean_absolute_difference_in_changes_between_members_as_percent_of_their_mean_size": 6.0}, "CCSD(T) against ωB97M-V": {"on_each_member's_sign": {"agree": 3, "disagree": 0}, "on_each_pair's_order": {"agree": 3, "disagree": 0}, "mean_difference": 0.0, "mean_absolute_difference_as_percent_of_the_mean_size": 2.3, "mean_absolute_difference_in_changes_between_members_as_percent_of_their_mean_size": 8.5}}}]}